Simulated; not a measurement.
{"formula": "BaCa5Au6", "space_group": "P2/m", "property": "optical response and colour of a metal", "method": {"name": "r²SCAN", "program": "dft", "known_error": "In our tests on 21 metals, its reflectance near 633 nm missed the measured one by 4 percentage points in the median, but by 19 to 28 in copper, TiN and AuAl₂, and in an earlier test by 38 in VN."}, "notes": ["The spectrum is that of independent particles, without local fields or spin–orbit coupling. The free electrons' damping isn't calculated, but taken as 0.1 eV. The transitions between bands are smeared by 0.1 eV, and their lifetimes, which would smooth peaks and dips, are left out.", "A reflectance is a flat surface's at normal incidence, and the colour is that of its mirror reflection in daylight. They and ε are means over polarisations. The film is free-standing and has that mean ε, and the sunlight is AM1.5G. The sphere is far smaller than the wavelength, and a value for a range is a mean over photon energy. The dip is the lowest clear local minimum from 390 to 750 nm, and its place is only rough.", "r²SCAN puts the filled d bands of Au too high, so any transitions from them begin too low, in a true metal by some tenths of an eV.", "The lowest plasmon is taken as the first energy at which ε₁ rises through zero with an ε₂ under 2, or under 5 if that zero is sharp. The strongest peak of energy loss can lie far higher. Over 8 eV ε₁ often grazes zero, so the plasmon can be many eV wide, and another zero could have counted. Its energy hasn't been tested against measurement."], "values": {"unscreened_plasma_energy_of_free_electrons_eV": 5.01, "least_unscreened_plasma_energy_over_polarisations_eV": 4.95, "polarisation_of_plasmon_and_onset": "none, as they are those of the mean ε", "lowest_plasmon_eV": 10.49, "interband_onset_eV": null, "reflectance_percent": {"450 nm": 32, "550 nm": 34, "633 nm": 57, "650 nm": 61}, "permittivity_at_633_nm": {"ε1": -4.2, "ε2": 4.5}, "dip_in_reflectance": {"wavelength_nm": 480, "reflectance_percent": 28}, "interband_ε2": {"0.5 eV": 69, "0.75 eV": 22, "1 eV": 9.0, "1.25 eV": 5.8, "1.5 eV": 4.8, "2 eV": 4.1, "3 eV": 9.3, "5 eV": 5.4}, "plasmonic_quality_−ε1/ε2_at_633_nm": 0.94, "colour_CIELAB": {"L*": 68, "a*": 17, "b*": 8, "C*": 19}, "sunlight_absorbed_by_an_opaque_piece_percent": 35, "daylight_through_a_10_nm_film_percent": 61, "width_of_hyperbolic_range_eV": 0.0, "absorption_of_a_small_sphere_in_water_um2_per_um3": {"400 to 700 nm": 34, "700 to 1350 nm": 7.0}, "mean_interband_ε2_from_800_to_2500_nm": 17}, "structure": {"cell": {"a": 5.205, "b": 7.324, "c": 8.225, "beta": 108.1}, "sites": [["Ba", "1a", 0, 0, 0], ["Ca", "1b", 0, 0.5, 0], ["Ca", "2m", 0.3303, 0, 0.6605], ["Ca", "2n", 0.3334, 0.5, 0.6666], ["Au", "2j", 0.5, 0.2754, 0], ["Au", "4o", 0.1736, 0.2617, 0.3482]], "relaxed_in": "r²SCAN", "starting_structure": "a calculated one from the Alexandria database"}, "ground_state": {"method": "r²SCAN", "program": "dft", "energy_above_hull_meV_per_atom": 61, "magnetic_order": "none"}, "notes_on_the_results": {"notes": ["The free electrons' plasma energy is 5.01 eV (5.1 nearly perpendicular to the ab plane, 5.0 along b and 4.9 at 3° from a). The mean ε₁ first rises through zero at 2.35 eV, but with an ε₂ of 4.9 that is too damped to count as a plasmon. With such a loss a zero counts only if its width is under a fifth of its energy, and this one's width is 1.37 eV. The lowest zero that is sharp, or has little loss, is the plasmon at 10.49 eV.", "Up to 8 eV, the mean ε₂ of the transitions between bands has local peaks of 9.3 at 3.0 eV, 5.5 at 4.9 eV and 4.3 at 7.3 eV. It is already over 1 at 0.3 eV, the lowest energy that is looked at, so no onset is given. A clear window, in which it stays under 1 just above the plasmon, is looked for only where the plasmon lies under 5 eV.", "At 633 nm, depending on the polarisation, the reflectance runs from 53 to 60%, a contrast of 7 points.", "Between 0.5 and 5 eV, a small sphere of it in water absorbs with its most prominent peak at 2.08 eV, where its cross-section for each volume is 50 μm² per μm³ and ε is −3.3 + 4.2i for the polarisation that absorbs most. By 5 eV that cross-section has risen further, to 67. The sphere's plasmon needs ε₁ near −3.5 and a small ε₂.", "From 5.72 eV to 6.26 eV, ε₁ is negative for one polarisation and positive for another, and that is the widest of several such stretches. But to count as hyperbolic it has to be larger in size than ε₂ in both, and no such range is 0.05 eV wide. Within that stretch it comes nearest at 6.16 eV, where ε is −0.17 + 3.5i perpendicular to the ab plane and 0.18 + 3.6i along b.", "The remaining notes are on the crystal's structure and ground state.", "The crystal's structure is within 0.1 Å of space group Cmmm."]}, "run_times": {"this_property": ["r²SCAN single point with independent-particle optics (12 atoms, 192 k-points, 96-point k-mesh for the optics, 202 bands, k·p interpolation between the k-points): 52 s on 16 vCPUs (AMD EPYC)."]}}